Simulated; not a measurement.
{"formula": "HfPdSn", "space_group": "F-43m", "property": "relaxed structure and ground state", "method": {"name": "r²SCAN0", "program": "dft", "in_general": "The crystal is relaxed with density functional theory in a plane-wave PAW code, using r²SCAN0, a hybrid of r²SCAN with a quarter of exact exchange, with spin. DFT starts from a learned potential's guess (PET-MAD or PET-OMat) where that lies near the starting structure, and from the starting structure too where the guess goes far. A few collinear magnetic orders are tried wherever a moment survives, and the relaxation keeps the starting symmetry unless such an order lowers it. All this is at 0 K, for perfectly ordered crystals, without zero-point energy, spin–orbit coupling, a Hubbard U or long-range dispersion forces. Here r²SCAN relaxes each crystal first and searches its magnetic orders. r²SCAN0 then relaxes it again on a coarser k-mesh, and its energy is corrected to the usual mesh by the change that r²SCAN shows between the two. In HSE06, where we tested it, that leaves an error of about 2 meV per atom in an insulator, and up to 20 in a metal. Where both functionals give a crystal no moments and a gap of over 0.15 eV, and r²SCAN shows that the coarser mesh displaces its structure, that is corrected in the same way."}, "structure": {"cell": {"a": 6.296}, "sites": [["Hf", "4a", 0, 0, 0], ["Pd", "4c", 0.25, 0.25, 0.25], ["Sn", "4b", 0.5, 0.5, 0.5]], "relaxed_in": "r²SCAN0", "starting_structure": "a measured one from the Crystallography Open Database", "before_relaxation": {"space_group": "F-43m", "cell": {"a": 6.299}, "sites": [["Hf", "4a", 0, 0, 0], ["Pd", "4c", 0.25, 0.25, 0.25], ["Sn", "4b", 0.5, 0.5, 0.5]]}}, "values": {"volume_Å3_per_atom": 20.8, "density_g_per_cm3": 10.74, "formation_energy_eV_per_atom": -0.94, "band_gap_eV": 1.28, "least_direct_gap_eV": 2.63, "magnetic_order": "none"}, "measured": ["Measured at an unlisted temperature: a = 6.299 Å (Marazza et al., Journal of the Less-Common Metals 39, 341, 1975; COD 1527754). The relaxed volume is 0.1% smaller."], "notes_on_the_results": {"notes": ["Relaxed HfPdSn: space group F-43m, 3 atoms in the primitive cell, 20.80 Å³ per atom, 10.74 g/cm³", "Neighbours: Hf has 4 Pd at 2.73 Å and 6 Sn at 3.15 Å. Pd has 4 Hf at 2.73 Å and 4 Sn at 2.73 Å. Sn has 4 Pd at 2.73 Å and 6 Hf at 3.15 Å.", "Formation energy: −0.940 eV per atom, from hcp Hf (space group P6_3/mmc), fcc Pd (space group Fm-3m, ferromagnetic in the lowest state that our search found in r²SCAN0, unlike the real metal) and grey Sn (space group Fd-3m).", "Magnetism: no moments. No lower state with moments came from a search in r²SCAN, or from a start with high spins in r²SCAN0.", "r²SCAN had relaxed the crystal to 21.07 Å³ per atom.", "Band gap (r²SCAN0): 1.28 eV, indirect, from Γ to X. The least direct gap is 2.63 eV, at X. On this structure r²SCAN's gap is 0.49 eV, and its least direct gap is 1.56 eV."]}, "run_times": {"this_calculation": ["r²SCAN single point, 5 runs (3 atoms): from 2 s (5×5×5 k-mesh) to 3 s (864 k-points) on 4 vCPUs (AMD EPYC), summing to 14 s.", "r²SCAN relaxation (3 atoms, 7×7×7 k-mesh, 4 steps): 4 s on 4 vCPUs (AMD EPYC).", "r²SCAN0 single point, 3 runs (3 atoms): from 6 s (5×5×5 k-mesh) to 9 s (5×5×5 k-mesh, spin-polarised) on 16 vCPUs, summing to 23 s.", "r²SCAN0 single point (3 atoms, 5×5×5 k-mesh, spin-polarised): 32 s on 16 vCPUs (AMD EPYC).", "r²SCAN0 relaxation (3 atoms, 5×5×5 k-mesh, 4 steps): 18 s on 16 vCPUs (Intel Xeon).", "r²SCAN single point with band energies, 2 runs (3 atoms, 7×7×7 k-mesh): 3 s (bands at 72 k-points) and 3 s (bands at 5 k-points) on 4 vCPUs (AMD EPYC).", "Together these used 21 vCPU-minutes."]}}